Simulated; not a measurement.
{"formula": "FePt4", "space_group": "I4/m", "property": "magnetic moments under pressure", "method": {"name": "r²SCAN, from cells of slightly less and more volume with the shape and atoms relaxed, at 0 K", "program": "dft", "known_error": "In our tests of r²SCAN on three strongly magnetic metals, the net moment's fall with pressure was within 12% of the measured one in two of them, but three times too small in YFe₂, and in 29 crystals whose d ln m/d ln V was 1 or more, another meta-GGA found no magnetic order in half, and typically differed by a factor of two in the rest."}, "notes": ["The values leave out spin–orbit coupling.", "The remaining notes are on the crystal's structure and ground state.", "r²SCAN puts the magnetic metals Cr, Fe and Co too low in energy beside many of their compounds, so one that has been made can seem unstable, most of all where that element is among its competing phases.", "r²SCAN can give a metal moments that are too large, or that the real one lacks, and can choose the wrong order."], "values": {"log_moment_slope_with_log_volume": 0.4, "hydrostatic_bulk_modulus_GPa": 246}, "structure": {"cell": {"a": 6.153, "c": 3.921}, "sites": [["Fe", "2a", 0, 0, 0], ["Pt", "8h", 0.2019, 0.3957, 0]], "relaxed_in": "r²SCAN", "starting_structure": "a calculated one from the Alexandria database"}, "ground_state": {"method": "r²SCAN", "program": "dft", "energy_above_hull_meV_per_atom": 65, "magnetic_order": "ferromagnetic"}, "notes_on_the_results": {"notes": ["With 2% less and more volume (steps of 0.02 in ln V), and the shape and atoms relaxed, in the same magnetic order, the pressure changes by +5.17 and −4.67 GPa, which is a bulk modulus of 246 GPa. Each 1% of volume changes a by 0.32% and c by 0.36%.", "The integral of the spin density's size, which is 1.05 μB per atom, changes by −0.91% when squeezed and by +0.70% when stretched, so d ln m/d ln V is 0.40. The net moment changes by −0.042 and +0.032 μB per formula unit."]}, "run_times": {"this_property": ["r²SCAN relaxation in a fixed cell, 7 runs (5 atoms, 1,215 k-points, spin-polarised): from 10 s (1 step) to 24 s (3 steps) on 16 vCPUs (AMD EPYC), summing to 1.9 min."]}}